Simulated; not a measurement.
{"formula": "GePoO4", "space_group": "I4_1/amd", "property": "refractive index and optical absorption", "method": {"name": "r²SCAN by independent particles, moved to HSE06's gap, without excitons, local fields, phonons or spin–orbit coupling", "program": "dft", "known_error": "In our tests on 54 crystals with direct gaps over 1.2 eV, it missed the refractive index measured below the gap by 3% on average, while Abbe numbers were about a quarter too high, and absorption near the edge was often only half the measured."}, "notes": ["If p, d or f levels of Po form a band edge, spin–orbit coupling mixes them, which can brighten a weak or forbidden transition, though not one that parity forbids.", "The onsets share the error of HSE06's gap. We have no test against measurement on compounds of Po or At, and in our tests on 56 of Tl, Pb or Bi, HSE06 without spin–orbit coupling missed the measured gap by 0.5 eV on average, and was usually too wide.", "Coordinates of k are in the reciprocal axes of the conventional cell.", "The remaining notes are on the crystal's structure and ground state.", "Nearly all the compounds of Po from which the hull is built are copies of like elements' compounds, so a missing competing phase is likelier than usual.", "Without spin–orbit coupling, the gap in r²SCAN of a compound of Pb, Bi or Po can be far wider than the real one, as it is in PbTe and Bi₂Te₃.", "With spin–orbit coupling a gap in r²SCAN is usually too narrow, so it needn't be nearer the real one than the gap without."], "caution": "Some of these results are doubtful; see the notes after them.", "structure": {"origin_choice": 2, "cell": {"a": 7.043, "c": 6.44}, "sites": [["Ge", "4a", 0, 0.75, 0.125], ["Po", "4b", 0, 0.25, 0.375], ["O", "16h", 0, 0.0681, 0.6888]], "relaxed_in": "r²SCAN", "starting_structure": "a guess, made by putting other elements into another crystal's structure, with its cell estimated from like compounds, by learned potentials and a fit to DFT's volumes"}, "values": {"refractive_index_at_long_wavelengths": 2.19, "electronic_permittivity": 4.79, "refractive_index_at_589_nm": 2.26, "refractive_index_at_589_nm_by_polarisation": {"across c": 2.24, "along c": 2.3}, "birefringence_at_long_wavelengths": 0.066, "birefringence_at_589_nm": 0.061, "abbe_number": 23, "onset_of_direct_absorption_at_1_per_μm_eV": 4.74, "onset_above_band_gap_eV": 0.34, "onset_of_direct_absorption_at_10_per_μm_eV": 4.78, "direct_absorption_at_589_nm_per_μm": 0, "efficiency_of_an_ideal_solar_cell_0.5_μm_thick_by_direct_absorption_percent": 0.0}, "ground_state": {"method": "r²SCAN", "program": "dft", "energy_above_hull_meV_per_atom": 36, "magnetic_order": "none"}, "notes_on_the_results": {"notes": ["Every transition is moved up by 0.73 eV, which makes the least direct gap 4.74 eV, as in HSE06. The band gap in HSE06 is 4.40 eV, and without phonons nothing is absorbed between the two.", "The transition across r²SCAN's least direct gap, at a point near k = (0.41, 0.41, 0.39), is weak: its Kane energy 2|p|²/m is 0.81 eV, as a mean over polarisations (1.2 across c and 0.00 along c). The first transition at that point whose mean Kane energy is 1 eV or more lies 0.22 eV higher. But absorption is strong just above that gap, so the transition across the least direct gap doesn't describe the edge.", "The polarisations' onsets lie close together: their spread, from where one reaches 1 per μm to where all do, is 0.05 eV.", "Up to 12 eV, the mean ε₂, smoothed by 0.1 eV, has a peak of 7.8 at 6.0 eV.", "Spin–orbit coupling, which is left out, narrows the least direct gap by 1.17 eV, and may move the onsets by as much.", "The remaining notes are on the crystal's structure and ground state.", "Another structure of this formula, one built by analogy with a form of ThGeO₄, in space group I4_1/a, lies 22 meV per atom below the crystal."]}, "run_times": {"this_property": ["HSE06 single point with band energies (12 atoms, 32 k-points, bands at 6 k-points): 24 s on 16 vCPUs (Intel Xeon).", "r²SCAN single point with independent-particle optics, 2 runs (12 atoms, 5×5×5 k-mesh): 16 s (1 k-point for the optics, 21 empty bands) and 2.3 min (36 empty bands, k·p interpolation between the k-points) on 4 vCPUs (Intel Xeon).", "Together these used 17 vCPU-minutes."]}}